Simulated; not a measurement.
{"material": "amorphous SiO₂/largely crystalline HfO₂ with an oxide layer of 75% W and 25% Na", "family": "dipole layers between amorphous silica and largely crystalline hafnia", "design": {"dopant": "W", "codopant": "Na", "share": 25}, "added_cations_1e14_per_cm2": {"Na": 1.81, "W": 5.44}, "method": "Learned potentials made this structure. NEP89 quenched the two films, and PET-MAD relaxed them, and then, with every mass set to 25 u, melted the middle of the stack at 5000 K, held it at 3200 K for 4.5 ps, cooled it to 1400 K in 9 ps and then to 100 K, and relaxed it. r²SCAN at 500 eV (PAW, Γ point, dipole correction) then relaxed it for up to 12 steps, towards 0.12 eV/Å. Atoms tagged 0 stayed where the potentials put them, and those tagged 2 moved as one body. The undoped stacks' and crystalline oxides' values were calculated beforehand in the DFT code, with the same PAW files. A threshold shift is the vacuum step of a blank, which is the same stack with a layer of HfO₂, less this stack's.", "check_against_measurements": "This method missed its check: for six elements, differences between mean shifts were 0.32 V off, where 0.25 was allowed and predicting no change gives 0.44. That supports a large change's direction, and not its size. The other quantities are unchecked. No measured shift was compared for Na. No measured shift was compared for W.", "limits": "There is no silicon channel, gate metal or fixed charge, and the layer was put at the interface by hand. The potentials have no explicit long-range electrostatics. PET-MAD's energies favour large dipoles more than r²SCAN's do, so it probably exaggerates differences between layers. The slab's free faces can set its gap. The melt's height is fixed by an assumed volume for each oxide, which the added thickness mostly repeats.", "note": "This is one small glass. Its step scatters from glass to glass by 0.6 to 1.2 V, depending on the layer, so only the mean of many is a prediction. A state's shares are as the DFT code divides it among the atoms, and another division would give other shares.", "zero_of_the_shifts": "The blank only adds HfO₂ to HfO₂, which should shift nothing, yet its vacuum step lies 0.26 ± 0.05 V from that of the stack with no layer, for an unknown cause. So the zero of these shifts is unsure by about that much, and those from the blank were mostly more negative than the measured ones.", "threshold_shift_of_all_cells_V": {"mean": -0.614, "standard_error": 0.08, "cells": 126, "mean_from_the_stack_with_no_layer": -0.355}, "r2SCAN": {"vacuum_step_hafnia_less_silica_eV": 0.35, "slab_gap_eV": 2.67, "highest_filled_state_shares": {"Si": 0.0, "O": 0.95, "Hf": 0.05, "Na": 0.0, "W": 0.0}, "lowest_empty_state_shares": {"Si": 0.01, "O": 0.41, "Hf": 0.03, "Na": 0.0, "W": 0.55}, "threshold_shift_V": -1.598, "largest_force_left_eV_per_angstrom": 0.285, "dopants": {"Na": {"effective_coordination_number": 3.81, "oxygen_bond_angstrom": 2.397, "share_of_its_oxygens_on_Si": 0.22, "share_of_its_oxygens_on_Hf": 0.0}, "W": {"effective_coordination_number": 4.62, "oxygen_bond_angstrom": 1.844, "share_of_its_oxygens_on_Si": 0.14, "share_of_its_oxygens_on_Hf": 0.62}}, "Si_O_Si_bridges": 46, "oxygens_on_one_Si": 4, "O_O_bonds": 0}, "structure_from_the_learned_potentials": {"cell_angstrom": [10.5, 10.5, 30.0], "elements": "Si O O O O O O Si O Si O O Si O Si Si O O O O O O O Si O Si Si Si O Si O O Si O Si O O O Si Si O O O O O O Si Si O O O O O O Si Si O O O O O Si Si O O O O Si O Si O Si Hf O O Hf O O Hf Hf Hf O O Hf O O Hf O O O O O O Hf Hf O O Hf O O O O O O O O Hf O O Hf O O Hf Hf O O Hf O O O O O O Hf O Hf O O O Hf O O O Hf Hf Hf Hf O O O O O Hf Hf O O O O Na W W Na O O O O W O O O O O O O W O W O O O W", "tags": "111010101010111010011001010101100011111010010110000111001101001101000001211112221112221121212212111211121112221221221211222121111212212121212222111111111111111111111111111", "positions_angstrom": [[6.944, 3.913, 11.505], [2.52, 10.244, 11.278], [1.435, 6.199, 13.816], [4.388, 4.452, 6.079], [2.32, 7.701, 11.818], [7.135, 4.186, 6.012], [1.878, 2.178, 11.818], [8.097, 5.47, 6.388], [6.93, 2.42, 12.102], [2.338, 1.19, 5.824], [6.287, 1.253, 9.835], [5.652, 2.505, 7.457], [5.571, 7.26, 9.629], [4.316, 6.357, 10.117], [9.54, 5.107, 12.33], [0.326, 8.301, 8.449], [8.081, 8.421, 11.764], [5.387, 7.601, 8.057], [7.51, 8.94, 6.99], [6.592, 10.412, 12.166], [3.81, 5.813, 12.726], [2.685, 3.723, 7.792], [7.8, 0.941, 7.581], [1.359, 3.463, 10.921], [9.202, 10.196, 5.435], [6.055, 1.225, 11.445], [0.176, 9.542, 5.766], [2.695, 6.918, 13.177], [9.549, 5.746, 5.687], [3.061, 1.246, 11.155], [9.854, 6.543, 11.661], [5.148, 8.707, 5.795], [6.307, 1.23, 8.228], [0.181, 9.492, 7.381], [1.667, 8.917, 11.025], [5.381, 4.334, 11.387], [9.551, 8.111, 9.475], [5.68, 8.542, 10.612], [7.352, 5.134, 9.064], [5.132, 10.328, 6.052], [7.93, 4.859, 12.351], [1.743, 5.409, 5.852], [5.978, 4.854, 8.293], [2.646, 4.461, 10.826], [0.517, 6.892, 7.659], [3.309, 1.706, 9.608], [4.029, 5.229, 11.234], [0.481, 6.482, 6.085], [0.49, 7.967, 5.299], [2.345, 2.781, 5.366], [3.814, 0.568, 5.506], [7.008, 6.487, 9.885], [1.587, 8.604, 9.437], [10.489, 4.051, 11.517], [2.765, 4.144, 6.221], [6.256, 7.944, 6.727], [7.654, 3.896, 10.04], [7.269, 5.529, 19.284], [8.501, 5.274, 7.963], [4.494, 1.415, 11.854], [6.557, 0.323, 5.389], [7.849, 10.387, 6.32], [6.524, 8.812, 11.988], [0.126, 9.103, 11.603], [1.267, 0.123, 5.194], [1.012, 2.825, 9.464], [5.297, 0.058, 7.677], [2.272, 2.344, 8.537], [1.971, 1.234, 7.407], [5.749, 4.013, 6.903], [7.004, 6.656, 6.108], [9.468, 8.018, 11.104], [10.074, 2.294, 24.37], [2.701, 9.327, 19.352], [4.289, 5.809, 19.057], [0.886, 5.803, 20.467], [9.799, 1.012, 21.216], [3.676, 4.043, 24.797], [2.233, 7.542, 23.275], [4.824, 5.791, 24.363], [0.282, 7.169, 17.469], [3.101, 0.372, 17.092], [4.744, 7.744, 20.599], [10.072, 5.793, 24.379], [6.074, 5.792, 22.778], [6.116, 0.541, 24.745], [0.863, 2.458, 20.66], [4.719, 4.041, 20.625], [8.924, 7.544, 24.806], [1.132, 8.693, 16.355], [8.927, 0.55, 24.805], [1.933, 0.572, 21.042], [8.925, 4.042, 24.801], [4.822, 9.289, 24.369], [1.068, 9.111, 20.62], [0.823, 9.287, 22.794], [7.319, 0.543, 21.169], [8.557, 3.958, 19.409], [1.739, 7.214, 18.727], [0.867, 4.045, 24.744], [7.224, 7.494, 21.14], [1.781, 0.241, 14.457], [1.997, 4.074, 21.237], [3.351, 9.29, 22.981], [10.07, 7.609, 20.495], [4.213, 7.876, 16.688], [3.887, 7.79, 18.709], [8.603, 2.295, 22.982], [0.867, 0.543, 24.744], [7.489, 7.544, 23.272], [9.8, 5.793, 18.744], [3.675, 7.541, 24.796], [10.074, 9.293, 24.381], [5.756, 5.839, 20.633], [8.602, 9.296, 22.994], [3.348, 5.792, 22.98], [7.034, 9.302, 17.538], [0.83, 2.292, 22.788], [7.244, 3.973, 21.148], [4.785, 0.519, 20.91], [0.822, 5.796, 22.792], [3.354, 2.29, 22.987], [6.116, 4.048, 24.744], [5.948, 2.306, 20.687], [3.676, 0.54, 24.8], [6.042, 9.327, 20.634], [8.887, 8.064, 17.529], [8.307, 0.584, 17.514], [3.846, 3.948, 17.213], [7.49, 0.545, 23.277], [2.027, 7.412, 21.218], [8.601, 5.795, 22.991], [6.115, 7.538, 24.74], [8.355, 7.266, 19.386], [7.487, 4.045, 23.272], [3.545, 0.664, 19.311], [4.822, 2.292, 24.376], [7.866, 9.474, 19.516], [6.076, 2.298, 22.793], [10.042, 4.145, 20.723], [0.866, 7.544, 24.753], [6.076, 9.288, 22.787], [2.238, 4.041, 23.271], [2.239, 0.541, 23.273], [3.434, 7.927, 14.212], [7.557, 2.141, 19.432], [2.368, 3.796, 14.498], [8.636, 1.702, 15.03], [10.471, 0.728, 13.102], [8.879, 0.657, 19.754], [3.529, 3.965, 18.908], [4.552, 4.124, 15.118], [10.289, 10.03, 19.242], [6.399, 8.979, 15.678], [6.409, 7.723, 18.52], [8.333, 3.458, 17.281], [5.12, 7.766, 15.073], [1.892, 4.75, 18.917], [4.795, 2.294, 18.962], [2.355, 2.335, 19.211], [9.876, 4.794, 13.88], [0.102, 3.292, 15.908], [5.64, 6.134, 15.164], [1.069, 5.759, 16.346], [0.921, 4.63, 14.954], [5.878, 8.111, 13.267], [9.198, 2.037, 16.62], [0.324, 0.916, 16.763], [9.947, 2.182, 18.99], [5.25, 9.867, 18.652], [1.658, 10.406, 16.161]]}, "structure_after_r2SCAN": {"cell_angstrom": [10.5, 10.5, 30.0], "elements": "Si O O O O O O Si O Si O O Si O Si Si O O O O O O O Si O Si Si Si O Si O O Si O Si O O O Si Si O O O O O O Si Si O O O O O O Si Si O O O O O Si Si O O O O Si O Si O Si Hf O O Hf O O Hf Hf Hf O O Hf O O Hf O O O O O O Hf Hf O O Hf O O O O O O O O Hf O O Hf O O Hf Hf O O Hf O O O O O O Hf O Hf O O O Hf O O O Hf Hf Hf Hf O O O O O Hf Hf O O O O Na W W Na O O O O W O O O O O O O W O W O O O W", "tags": "111010101010111010011001010101100011111010010110000111001101001101000001211112221112221121212212111211121112221221221211222121111212212121212222111111111111111111111111111", "positions_angstrom": [[6.979, 3.944, 11.556], [2.315, 10.434, 11.068], [1.572, 6.62, 13.738], [4.388, 4.452, 6.079], [2.708, 8.024, 11.83], [7.135, 4.186, 6.012], [2.172, 2.334, 11.879], [8.097, 5.47, 6.388], [6.907, 2.45, 12.12], [2.338, 1.19, 5.824], [6.353, 1.3, 9.815], [5.652, 2.505, 7.457], [5.624, 7.314, 9.644], [4.378, 6.415, 10.129], [9.627, 5.113, 12.355], [0.326, 8.301, 8.449], [8.172, 8.255, 11.801], [5.387, 7.601, 8.057], [7.51, 8.94, 6.99], [6.897, 10.438, 12.048], [3.956, 6.01, 12.767], [2.685, 3.723, 7.792], [7.8, 0.941, 7.581], [1.489, 3.532, 10.988], [9.202, 10.196, 5.435], [6.172, 1.198, 11.424], [0.176, 9.542, 5.766], [2.953, 7.224, 13.213], [9.549, 5.746, 5.687], [3.158, 1.279, 11.098], [9.907, 6.388, 11.419], [5.148, 8.707, 5.795], [6.307, 1.23, 8.228], [0.181, 9.492, 7.381], [1.722, 8.953, 10.984], [5.427, 4.418, 11.452], [9.538, 8.154, 9.44], [5.791, 8.574, 10.646], [7.353, 5.139, 9.071], [5.132, 10.328, 6.052], [8.029, 4.8, 12.426], [1.743, 5.409, 5.852], [5.978, 4.854, 8.293], [2.679, 4.636, 10.884], [0.517, 6.892, 7.659], [3.405, 1.796, 9.565], [4.093, 5.35, 11.3], [0.481, 6.482, 6.085], [0.49, 7.967, 5.299], [2.345, 2.781, 5.366], [3.814, 0.568, 5.506], [7.045, 6.513, 9.852], [1.616, 8.53, 9.415], [10.621, 3.952, 11.735], [2.765, 4.144, 6.221], [6.256, 7.944, 6.727], [7.667, 3.936, 10.078], [7.708, 6.056, 19.451], [8.501, 5.274, 7.963], [4.594, 1.174, 11.796], [6.557, 0.323, 5.389], [7.849, 10.387, 6.32], [6.686, 8.843, 12.007], [0.225, 8.9, 11.61], [1.267, 0.123, 5.194], [1.088, 2.85, 9.553], [5.297, 0.058, 7.677], [2.272, 2.344, 8.537], [1.971, 1.234, 7.407], [5.749, 4.013, 6.903], [7.004, 6.656, 6.108], [9.536, 7.929, 11.062], [10.556, 2.831, 24.514], [3.117, 9.844, 19.545], [4.711, 6.343, 19.242], [1.348, 6.338, 20.597], [10.286, 1.409, 21.387], [4.158, 4.58, 24.941], [2.715, 8.078, 23.419], [5.306, 6.328, 24.507], [0.684, 7.669, 17.596], [3.322, 0.974, 17.381], [5.197, 8.283, 20.75], [10.554, 6.33, 24.522], [6.556, 6.329, 22.922], [6.598, 1.078, 24.888], [1.317, 2.998, 20.822], [5.193, 4.571, 20.772], [9.406, 8.081, 24.949], [1.519, 9.224, 16.497], [9.409, 1.087, 24.949], [2.404, 1.118, 21.184], [9.407, 4.579, 24.944], [5.304, 9.825, 24.512], [1.476, 9.654, 20.783], [1.305, 9.823, 22.937], [7.806, 1.052, 21.316], [8.995, 4.483, 19.574], [2.158, 7.735, 18.823], [1.349, 4.582, 24.887], [7.682, 8.046, 21.264], [2.47, 0.714, 14.665], [2.478, 4.612, 21.36], [3.833, 9.827, 23.125], [10.512, 8.152, 20.597], [4.487, 8.36, 16.822], [4.282, 8.321, 18.885], [9.085, 2.831, 23.125], [1.349, 1.08, 24.887], [7.971, 8.08, 23.415], [10.228, 6.32, 18.884], [4.157, 8.078, 24.94], [10.556, 9.829, 24.524], [6.198, 6.391, 20.792], [9.084, 9.832, 23.138], [3.83, 6.328, 23.124], [7.385, 9.776, 17.62], [1.312, 2.829, 22.932], [7.728, 4.477, 21.288], [5.257, 1.038, 21.071], [1.304, 6.333, 22.935], [3.836, 2.827, 23.13], [6.598, 4.585, 24.887], [6.409, 2.825, 20.837], [4.158, 1.076, 24.943], [6.486, 9.866, 20.783], [9.293, 8.573, 17.641], [8.568, 1.114, 17.505], [4.277, 4.458, 17.408], [7.972, 1.081, 23.421], [2.466, 7.955, 21.337], [9.083, 6.331, 23.134], [6.597, 8.075, 24.883], [8.778, 7.799, 19.505], [7.969, 4.581, 23.415], [3.95, 1.194, 19.52], [5.304, 2.828, 24.52], [8.258, 10.043, 19.576], [6.558, 2.835, 22.937], [10.513, 4.661, 20.848], [1.348, 8.081, 24.897], [6.558, 9.824, 22.93], [2.72, 4.578, 23.414], [2.721, 1.077, 23.416], [3.673, 8.111, 14.351], [8.009, 2.631, 19.578], [2.495, 4.211, 14.491], [8.684, 2.466, 15.108], [11.368, 2.118, 13.843], [9.357, 1.167, 19.91], [3.962, 4.5, 19.099], [4.715, 4.53, 15.238], [10.734, 10.549, 19.31], [6.699, 9.304, 15.771], [6.827, 8.216, 18.637], [8.678, 3.998, 17.472], [5.379, 8.106, 15.232], [2.317, 5.288, 19.043], [5.216, 2.802, 19.145], [2.782, 2.882, 19.384], [10.037, 5.18, 13.907], [0.317, 3.833, 15.949], [5.914, 6.491, 15.404], [1.375, 6.292, 16.337], [1.114, 5.158, 14.971], [6.037, 8.33, 13.358], [9.386, 2.576, 16.663], [0.518, 1.429, 16.526], [10.383, 2.662, 19.147], [5.612, 10.337, 18.773], [2.01, 10.938, 16.321]]}, "run_times": ["melt and quench of 2 cells with the learned potential PET-MAD, 64 runs (171 atoms): 2,325 to 6,696 s each on 4 vCPUs (AMD EPYC, Intel Xeon).", "r²SCAN relaxation, 127 runs (171 atoms): 141 to 1,203 s each on 16 vCPUs (AMD EPYC, Intel Xeon).", "HSE06 single point, 4 runs (171 atoms): 728 to 1,085 s each on 16 vCPUs (AMD EPYC, Intel Xeon)."]}